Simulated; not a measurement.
{"formula": "BaPdNpS3", "space_group": "P2_1/m", "property": "magnetic ground state among collinear orders", "method": {"name": "r²SCAN", "program": "dft", "known_error": "On compounds of Ce, Yb and the actinides in our tests, it told rightly whether a magnet has a net moment or is an antiferromagnet in 29 of 41, and gave moments to 30 of 43 that have no magnetic order."}, "notes": ["The moments are spins alone, and a site's is that within a sphere whose radius is about 0.4 of its atom's shortest bond.", "A label such as S1 counts that element's sites, in the structure's order.", "The values with spin–orbit coupling rest on a further run, with no atom moved and the spins started along c. All the others leave it out. A small change in an actinide's spin doesn't show that the coupling matters little.", "A partly filled 5f shell has several states in r²SCAN, and a calculation can end in one that is up to 0.1 eV per atom above the lowest, with another gap and another ranking of the magnetic orders. In our tests, r²SCAN's volumes for metals with moments on uranium, plutonium or americium ran from 6% too small to 15% too large.", "The moments on neptunium are the spins alone, without the orbital moment, which opposes the spin and is usually as large or larger. The real moments on neptunium, and their order, may be quite different, and in many such metals they vanish.", "The fillings of the 5f orbitals in these states weren't compared, so some of the difference between them may not be a coupling of the spins.", "DFT can miss strong correlation in the 5f bands of neptunium, so the real states at the Fermi level may be quite different.", "r²SCAN can give a metal moments that are too large, or that the real one lacks, and can choose the wrong order."], "caution": "Some of these results are doubtful; see the notes after them.", "structure": {"cell": {"a": 8.531, "b": 4.081, "c": 9.122, "beta": 107.35}, "sites": [["Ba", "2e", 0.2019, 0.25, 0.2399], ["Pd", "2e", 0.1032, 0.25, 0.5595], ["Np", "2e", 0.6844, 0.25, 0.1692], ["S", "2e", 0.1079, 0.25, 0.8635], ["S", "2e", 0.55, 0.25, 0.8481], ["S", "2e", 0.7641, 0.25, 0.4757]], "relaxed_in": "r²SCAN", "starting_structure": "a calculated one from the Alexandria database"}, "values": {"magnetic_order": "antiferromagnetic", "kind_of_order_is_decided_in_this_method": true, "net_moment_μB_per_formula_unit": 0.0, "site_moments_μB": {"Pd": [0.04, -0.04], "Np": [3.31, -3.31], "S1": [0.03, -0.03], "S2": [0.06, -0.06], "S3": [0.05, -0.05]}, "with_spin_orbit": {"sizes_of_spin_moments_μB": {"Np": 3.13}}, "without_it_on_the_same_k_points": {"sizes_of_spin_moments_μB": {"Np": 3.31}}, "list_of_orders": [{"order": "the ground state's order (spins opposed in none of the Np–Np pairs at 4.08 Å, none at 4.20 Å, all at 7.11 Å, none at 7.14 Å and all at 7.22 Å)", "energy_meV_per_magnetic_atom": -51}, {"order": "spins opposed in all of the Np–Np pairs at 4.08 Å, half at 4.20 Å, half at 7.11 Å, half at 7.14 Å and half at 7.22 Å", "energy_meV_per_magnetic_atom": -9.1}, {"order": "spins opposed in none of the Np–Np pairs at 4.08 Å, all at 4.20 Å, none at 7.11 Å, all at 7.14 Å and none at 7.22 Å", "energy_meV_per_magnetic_atom": -2.8}, {"order": "spins opposed in none of the Np–Np pairs at 4.08 Å, all at 4.20 Å, all at 7.11 Å, all at 7.14 Å and all at 7.22 Å", "energy_meV_per_magnetic_atom": -2.0}, {"order": "parallel spins", "energy_meV_per_magnetic_atom": 0}]}, "ground_state": {"method": "r²SCAN", "program": "dft", "energy_above_hull_meV_per_atom": 31}, "notes_on_the_results": {"notes": ["By their coarse meshes of k-points, the list's energies can be several meV off.", "Spins are parallel out to 4.22 Å, and opposed in all of the Np–Np pairs at 7.08 Å and in none at 7.15 Å. The spins form (100) layers 3.0 to 5.1 Å apart, two up and two down.", "This is the lowest state found from nine collinear starts. The list's distances and energies, per Np, are from rougher runs with fewer k-points, on the structure relaxed from parallel spins. With the two compared states relaxed and with the full k-points, this state lies 58 meV per Np below parallel spins. The list leaves out further states, from +0.3 up."]}}